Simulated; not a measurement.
{"formula": "LiLaP4O12", "space_group": "C2/c", "property": "elastic stiffness", "method": {"name": "r²SCAN, from the stresses under strains of about 1% with the atoms relaxed, at 0 K", "program": "dft", "known_error": "In our tests of r²SCAN on semiconductors and insulators without moments, the bulk modulus was typically 6% from the measured one (167 crystals), and the shear modulus 4%, mostly too high (57)."}, "notes": ["The constants are the independent ones, in Voigt's notation, with x along a and y in the plane of a and b.", "The first three moduli are a polycrystal's, as Hill's means of Reuss's and Voigt's bounds, and they give the sound speeds and the Debye temperature. The hydrostatic bulk modulus is a single crystal's, in the limit of zero pressure. The minimum conductivity is Cahill's estimate of what vibrations alone would carry in the same solid fully disordered, at high temperature, and isn't the crystal's.", "An elastically stable crystal can still have unstable vibrations.", "The remaining notes are on the crystal's structure and ground state.", "The gap in r²SCAN is typically 20 to 30% too narrow, by our tests."], "values": {"bulk_modulus_GPa": 55.4, "shear_modulus_GPa": 32.3, "young_modulus_GPa": 81.2, "poisson_ratio": 0.26, "elastically_stable": true, "elastic_constants_GPa": {"C11": 114, "C12": 15.2, "C13": 38.7, "C22": 117, "C23": 34.1, "C33": 108, "C44": 36.7, "C55": 26.4, "C66": 23.7, "C15": 8.6, "C25": 3.9, "C35": 16.8, "C46": 3.7}, "density_g_per_cm3": 3.26, "hydrostatic_bulk_modulus_GPa": 53.6, "bulk_modulus_bounds_GPa": [53.6, 57.2], "shear_modulus_bounds_GPa": [30.5, 34.1], "universal_anisotropy_index": 0.66, "bulk_over_shear_modulus": 1.72, "young_moduli_along_x_y_z_GPa": [100, 106, 80.9], "linear_compressibilities_along_x_y_z_per_TPa": [6.37, 6.2, 6.08], "longitudinal_sound_speed_km_per_s": 5.5, "transverse_sound_speed_km_per_s": 3.15, "mean_sound_speed_km_per_s": 3.5, "debye_temperature_K": 442, "minimum_lattice_thermal_conductivity_W_per_m_K": 1.2}, "structure": {"cell": {"a": 16.601, "b": 7.11, "c": 9.929, "beta": 126.52}, "sites": [["Li", "4e", 0, 0.1987, 0.25], ["La", "4e", 0, 0.6968, 0.25], ["P", "8f", 0.1389, 0.0618, 0.1658], ["P", "8f", 0.15, 0.3353, 0.5965], ["O", "8f", 0.0657, 0.0089, 0.2012], ["O", "8f", 0.076, 0.3926, 0.4177], ["O", "8f", 0.115, 0.2237, 0.0529], ["O", "8f", 0.1312, 0.3834, 0.7211], ["O", "8f", 0.1622, 0.1121, 0.5927], ["O", "8f", 0.2431, 0.093, 0.346]], "relaxed_in": "r²SCAN", "starting_structure": "a measured one from the Crystallography Open Database"}, "ground_state": {"method": "r²SCAN", "program": "dft", "energy_above_hull_meV_per_atom": 0, "magnetic_order": "none"}, "run_times": {"this_property": ["r²SCAN relaxation in a fixed cell for the elastic constants, 9 runs (36 atoms, 45 k-points): from 14 s (4 steps) to 49 s (8 steps) on 16 vCPUs (AMD EPYC), summing to 5.0 min."]}}